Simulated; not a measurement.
{"formula": "Cs3VF6", "space_group": "R-3m", "property": "band gap", "method": {"name": "HSE06, without phonons or spin–orbit coupling", "program": "dft", "known_error": "In our tests on 44 magnetic insulators of 3d metals, HSE06 missed the measured gap, mostly an edge of absorption, by 0.7 eV on average, and was usually too wide."}, "notes": ["The least direct gap is taken within one spin.", "Excitations within a partly filled d shell can absorb light far below this gap.", "Coordinates of k are in the reciprocal axes of the conventional cell.", "The remaining notes are on the crystal's structure and ground state.", "r²SCAN+U can choose the wrong magnetic order, or give one to a crystal that really has none.", "With a U, an order of the d orbitals can distort a crystal far more than it really does."], "caution": "The crystal's structure or ground state is in some doubt; see the notes after the results.", "values": {"band_gap_eV": 3.73, "gap_type": "indirect, but nearly direct", "valence_top_at": "zone-boundary point k = (0, 0.5, 1)", "conduction_bottom_at": "Γ", "least_direct_gap_eV": 3.74, "least_direct_gap_at": "zone-boundary point k = (0, 0.5, 1)", "sizes_of_the_largest_moments_within_atomic_spheres_μB": {"V": 1.55}}, "structure": {"cell": {"a": 6.373, "c": 18.734}, "sites": [["Cs", "3a", 0, 0, 0], ["Cs", "6c", 0, 0, 0.2272], ["V", "3b", 0, 0, 0.5], ["F", "18h", 0.1454, 0.8546, 0.5594]], "relaxed_in": "r²SCAN+U (U = 1 eV on V)", "starting_structure": "a calculated one from the Materials Project"}, "ground_state": {"method": "r²SCAN+U", "program": "dft", "energy_above_hull_meV_per_atom": 0, "band_gap_eV": 1.91, "magnetic_order": "ferromagnetic", "kind_of_order_is_decided_in_this_method": false}, "notes_on_the_results": {"notes": ["Both edges belong to the majority spin.", "The remaining notes are on the crystal's structure and ground state.", "The crystal's relaxation moved far from the starting structure.", "The crystal's relaxation began in space group Fm-3m with 10 atoms in the primitive cell, and didn't keep that symmetry.", "The magnetic order is undecided, since the lowest states are too close to rank with confidence."]}, "run_times": {"this_property": ["HSE06 single point with band energies (10 atoms, 50 k-points, bands at 2 k-points, spin-polarised): 42 s on 16 vCPUs (Intel Xeon)."]}}